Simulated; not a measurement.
{"property": "how strain changes a hop's barrier", "host": "zinc-blende CdTe", "formula": "CdTe", "defect": "Al on a site of Cd paired with a vacancy of Cd", "symbol": "Al_Cd–v_Cd", "method": "Plane-wave PAW DFT, in a supercell of 256 sites with one k-point away from Γ, Gaussian smearing of 0.01 eV and no symmetry, at 0 K and without vibrations, dispersion or spin–orbit coupling. The starts are the lowest form and the highest saddle of the lowest path for long-range travel that a search with elastic bands had found in r²SCAN, without strain and with an older build. That path keeps the vacancy within 6.5 Å of the guest. r²SCAN relaxed the atoms to 0.005 eV/Å without strain, and to 0.01 at each strain of the series. The saddle, to twice those forces, came from a minimum-mode search that tested its curvature and order once but not its ends, and was mostly followed by relaxations across that mode and our own Newton steps along it. HSE06 and PBEsol each moved the atoms again, without strain. Each method has its own lattice and elastic constants, and its cutoff's middle is 450 eV in r²SCAN, 390 eV in HSE06 and 390 eV in PBEsol. Each relaxed cell was searched for lower electronic states. A strained one starts from the unstrained structure and magnetic order, so another form may come lower under strain. Dipoles come from the stress less the perfect supercell's, averaged over the defect's own symmetry. Charged formation energies have Kumagai and Oba's correction, with r²SCAN's static permittivity and its slope in the strain. Their dipoles take the band edge's own slope, in place of the program's estimated offset. A barrier is a plain difference of energies.", "known_error": "This kind missed its check against measurements. The main methods missed five measured migration volumes, all small, by 93% of their mean size on average. Only one was in a host with a gap, germanium, where r²SCAN has the right sign but over twice the size. No saddle's anisotropy was checked. A migration volume can depend on the supercell's size, mostly in oxides and Ge. In r²SCAN a larger supercell changed 13 of 77 migration volumes by over 10% and 0.5 Å³, with a median of 19% among those. Ten of them were among the 32 in oxides, and two among the five in Ge.", "definitions": "Strain and stress are positive in tension. The conventional cell's a lies along x and its b in the plane of x and y, and tensors are listed as xx, yy, zz, yz, xz and xy. The elastic dipole is minus the formation energy's slope in the strain, with the atoms' chemical potentials fixed. The relaxation volume is that energy's slope in the pressure, where 1 Å³ is 6.24 meV/GPa. It's the crystal's change of volume at a fixed number of sites. An atom's listed neighbours are only its nearest, and may leave out bonds that are over about a tenth longer. So these volumes and the series leave out the new site that a vacancy's atom may take elsewhere, which its formation volume and enthalpy would include. A charged defect's values depend on where its electrons go, and have the Fermi level tied to the valence band's top unless they name the conduction band. Where a strain splits either edge, dipoles and slopes take its mean. The barrier is the saddle's energy over the lowest form's, which needn't lie beside it, and leaves out the defect's formation. The migration dipole is the saddle's less the mean over the lowest form's orientations, and a positive migration volume means that pressure raises the barrier. Under biaxial strain the crystal is a film on the named plane with a free face, and under uniaxial stress a bar along the named direction with free sides, both by linear elasticity. Slopes are for the printed orientation under each equivalent plane or direction. The series takes at each sign the one that lowers the energy most, as if the defect could turn, and does so for the form and the saddle separately, so it gives the easiest copy of this hop, which needn't be enough for long-range travel. The barrier's slopes hold only while a strain splits the lowest form's orientations by less than kT.", "notes": ["This charge needn't be the stable one at a given Fermi level."], "host_crystal": {"space_group": "F-43m", "a_b_c_Å": {"r²SCAN": [6.557, 6.557, 6.557], "HSE06": [6.564, 6.564, 6.564], "PBEsol": [6.489, 6.489, 6.489]}, "volume_per_atom_Å3": {"r²SCAN": 35.25, "HSE06": 35.35, "PBEsol": 34.16}, "bulk_modulus_GPa": {"r²SCAN": 40, "HSE06": 40, "PBEsol": 41}, "elastic_constants_in_r²SCAN_GPa": {"C11": 52, "C12": 35, "C44": 20}, "band_gap_eV": {"r²SCAN": 1.17, "HSE06": 1.5, "PBEsol": 0.65}, "gap_under_pressure_meV_per_GPa": {"r²SCAN": 79.7, "HSE06": 86.0, "PBEsol": 70.5}}, "lowest_form": {"charge": -1, "net_spin_μB": 0, "structure_in_r²SCAN": {"point_group_within_0.04_Å": "m", "in_words": "One Al has 4 Te at 2.61 to 2.69 Å, and lies on a site of Cd, which in the perfect crystal has 4 neighbours at a mean 2.84 Å. A site of Cd, which in the perfect crystal has 4 neighbours at a mean 2.84 Å, is empty, with 3 Te at 2.53 to 2.54 Å and 1 Te at 2.73 Å from its middle. The host's other largest moves are Te by 0.31 Å, Te by 0.31 Å and Te by 0.30 Å.", "nearest_atoms_Å": ["Al -1.63 -1.63 -0.03", "Te 3.11 0.17 1.48", "Te 0.17 3.11 1.48", "Te 3.09 3.09 -1.44", "Te -0.04 -0.04 -1.35", "Te -3.21 -3.21 -1.51", "Te -0.11 -3.16 1.57", "Te -3.16 -0.11 1.57"]}, "Bader_charges_and_volumes_in_r²SCAN": "Al +2.00 e and 9.0 Å³; the perfect host's Cd +0.62 e and 24.9 Å³; the perfect host's Te -0.62 e and 45.6 Å³", "elastic_dipole_eV": {"r²SCAN": [-10.0, -10.0, -10.5, 0.1, 0.1, 0.5], "HSE06": [-9.4, -9.4, -10.0, 0.1, 0.1, 0.6], "PBEsol": [-11.5, -11.5, -12.0, 0.1, 0.1, 0.5]}, "relaxation_volume_Å3": {"r²SCAN": -40.4, "HSE06": -38.9, "PBEsol": -45.1}, "relaxation_volume_with_the_Fermi_level_at_the_conduction_band_Å3": {"r²SCAN": -53.2, "HSE06": -52.6, "PBEsol": -56.4}}, "saddle": {"charge": -1, "net_spin_μB": 0, "structure_in_r²SCAN": {"point_group_within_0.04_Å": "m", "in_words": "One Al lies between the sites, with 1 Te at 2.56 Å and 2 Te at 2.88 Å. A site of Cd, which in the perfect crystal has 4 neighbours at a mean 2.84 Å, is empty, with 4 Te at 2.55 to 2.71 Å from its middle. A site of Cd, which in the perfect crystal has 4 neighbours at a mean 2.84 Å, is empty, with 3 Te at 2.50 to 2.54 Å and 1 Te at 3.16 Å from its middle. The host's other largest moves are Te by 0.43 Å, Te by 0.43 Å, Te by 0.40 Å and Te by 0.40 Å.", "nearest_atoms_Å": ["Al -0.09 -0.08 0.51", "Te 3.10 3.10 -1.74", "Te 2.91 0.07 1.27", "Te 0.07 2.91 1.27", "Te -3.07 -3.07 -1.73", "Te -0.16 -0.16 -2.05", "Te 0.05 -2.84 1.33", "Te -2.84 0.05 1.33"]}, "Bader_charges_and_volumes_in_r²SCAN": "Al +1.75 e and 11.4 Å³", "elastic_dipole_eV": {"r²SCAN": [-14.5, -14.5, -9.2, 0.0, 0.0, -0.8], "HSE06": [-14.1, -14.1, -8.6, 0.0, 0.0, -0.5], "PBEsol": [-16.0, -16.0, -10.8, 0.0, 0.0, -1.3]}, "relaxation_volume_Å3": {"r²SCAN": -50.7, "HSE06": -49.6, "PBEsol": -55.2}, "relaxation_volume_with_the_Fermi_level_at_the_conduction_band_Å3": {"r²SCAN": -63.4, "HSE06": -63.3, "PBEsol": -66.5}}, "hop": {"largest_moves_between_its_ends": "Al by (3.2, 3.2, 0.0) Å", "barrier_eV": {"r²SCAN": 1.69, "HSE06": 1.76, "PBEsol": 1.49}, "migration_dipole_eV": {"r²SCAN": [-4.3, -4.3, 0.9, 0.0, 0.0, -0.8], "HSE06": [-4.5, -4.5, 1.0, 0.0, 0.0, -0.5], "PBEsol": [-4.3, -4.3, 0.8, 0.0, 0.0, -1.3]}, "migration_volume_Å3": {"r²SCAN": -10.3, "HSE06": -10.7, "PBEsol": -10.1}, "slopes_of_the_barrier": {"meV_per_%_of_biaxial_strain": {"(0 0 1)": {"r²SCAN": 100, "HSE06": 102, "PBEsol": 98}, "(0 1 0), (1 0 0)": {"r²SCAN": -24, "HSE06": -23, "PBEsol": -24}}, "meV_per_%_of_strain_under_uniaxial_stress": {"[1 1 0]": {"r²SCAN": 58, "HSE06": 56, "PBEsol": 62}, "[1 -1 0]": {"r²SCAN": 42, "HSE06": 45, "PBEsol": 36}, "[1 0 -1], [0 1 1], [0 1 -1], [1 0 1]": {"r²SCAN": -12, "HSE06": -12, "PBEsol": -12}}}, "classical_rates_with_an_assumed_prefactor_of_1e13_per_s": {"at_400_°C": {"log10_of_hops_per_s": {"r²SCAN": 0.3, "HSE06": -0.2, "PBEsol": 1.8}, "factor_at_1_GPa_of_pressure": {"r²SCAN": 3.0, "HSE06": 3.2, "PBEsol": 3.0}, "range_of_the_methods_in_decades": 2.0}}}, "agreement_of_the_methods": "Each of the defect's volumes and slopes has 3 methods. Of the 10 that aren't close to zero, they agree on every sign, and their range is a median 6% of the largest size.", "series_in_r²SCAN": {"hydrostatic_pressure": {"volume_change_%": [-1.5, 0.0, 1.5], "pressure_GPa": [0.63, 0.0, -0.58], "lowest_form": {"mean_distance_from_Al_to_its_4_nearest_Te_Å": [2.654, 2.664, 2.674], "mean_distance_from_an_empty_site_of_Cd_to_its_neighbours_Å": [2.532, 2.584, 2.634]}, "saddle": {"mean_distance_from_Al_to_its_1_nearest_Te_Å": [2.548, 2.556, 2.568], "mean_distance_from_an_empty_site_of_Cd_to_its_neighbours_Å": [2.61, 2.649, 2.68]}, "barrier_eV": [1.651, 1.693, 1.731]}, "biaxial_strain_on_(0 0 1)_unless_another_is_named": {"strain_%": [-2.0, -1.0, 0.0, 1.0, 2.0], "stress_GPa": [-0.84, -0.41, 0.0, 0.38, 0.74], "volume_change_per_unit_strain": 0.65, "lowest_form": {"plane": ["(0 1 0)", "(0 1 0)", null, "(0 0 1)", "(0 0 1)"], "mean_distance_from_Al_to_its_4_nearest_Te_Å": [2.655, 2.66, 2.664, 2.668, 2.671], "mean_distance_from_an_empty_site_of_Cd_to_its_neighbours_Å": [2.547, 2.565, 2.584, 2.609, 2.639]}, "saddle": {"plane": ["(0 0 1)", "(0 0 1)", null, "(0 1 0)", "(0 1 0)"], "mean_distance_from_Al_to_its_1_nearest_Te_Å": [2.564, 2.559, 2.556, 2.568, 2.571], "mean_distance_from_an_empty_site_of_Cd_to_its_neighbours_Å": [2.615, 2.628, 2.649, 2.663, 2.683]}, "barrier_eV": [1.493, 1.594, 1.693, 1.663, 1.616]}, "uniaxial_stress_along_[1 1 0]_unless_another_is_named": {"strain_%": [-1.0, 0.0, 1.0], "stress_GPa": [-0.4, 0.0, 0.39], "volume_change_per_unit_strain": 0.33, "lowest_form": {"direction": ["[1 0 -1]", null, "[1 1 0]"], "mean_distance_from_Al_to_its_4_nearest_Te_Å": [2.662, 2.664, 2.666], "mean_distance_from_an_empty_site_of_Cd_to_its_neighbours_Å": [2.574, 2.584, 2.603]}, "saddle": {"direction": ["[1 1 0]", null, "[1 0 -1]"], "mean_distance_from_Al_to_its_1_nearest_Te_Å": [2.557, 2.556, 2.563], "mean_distance_from_an_empty_site_of_Cd_to_its_neighbours_Å": [2.631, 2.649, 2.657]}, "barrier_eV": [1.634, 1.693, 1.685]}}, "run_times": ["r²SCAN relaxation and search for lower states of the perfect supercell, in the DFT code (256 atoms): 874 s on 32 vCPUs (Intel Xeon).", "r²SCAN relaxation and search for lower states, in the DFT code (255 atoms): 818 s on 32 vCPUs (AMD EPYC 9755).", "r²SCAN relaxations and searches for lower states under strain of the perfect supercell, in the DFT code, 5 runs (256 atoms): 649 to 2,309 s each on 32 vCPUs (AMD EPYC, AMD EPYC 9755).", "r²SCAN relaxations and searches for lower states under strain, in the DFT code (255 atoms): 8,041 s on 32 vCPUs (AMD EPYC 9755).", "r²SCAN saddle search and search for lower states, in the DFT code (255 atoms): 3,884 s on 32 vCPUs (AMD EPYC 9755).", "r²SCAN saddle searches and searches for lower states under strain, in the DFT code (255 atoms): 20,723 s on 32 vCPUs (Intel Xeon 6975P-C).", "HSE06 relaxation and search for lower states of the perfect supercell, in the DFT code (256 atoms): 171 s on one H100.", "HSE06 relaxation and search for lower states, in the DFT code (255 atoms): 174 s on one H100.", "HSE06 saddle search and search for lower states, in the DFT code (255 atoms): 191 s on one H100.", "PBEsol relaxation and search for lower states of the perfect supercell, in the DFT code (256 atoms): 576 s on 32 vCPUs (AMD EPYC 9755).", "PBEsol relaxation and search for lower states, in the DFT code (255 atoms): 571 s on 32 vCPUs (Intel Xeon 6975P-C).", "PBEsol saddle search and search for lower states, in the DFT code (255 atoms): 2,360 s on 32 vCPUs (Intel Xeon 6975P-C)."]}